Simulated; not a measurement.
{"formula": "RbVSe2", "space_group": "Fddd", "property": "dielectric response", "method": {"name": "r²SCAN+rVV10 finite displacements for the vibrations and the Born charges, by forces and Berry phases, and HSE06 perturbation theory for the electronic permittivity, at 0 K, in its magnetic order and averaged over that order's domains", "program": "dft", "known_error": "In our tests of this method on magnetic insulators in which HSE06 gave a value, most of them with a U, the electronic permittivity was typically 5% from the measured one (12 crystals, whose mean errors reached 10%), and the static one typically 7% (15, many measured at room temperature, whose mean errors reached 21%)."}, "notes": ["Perturbation theory here doesn't take r²SCAN with spin, so the electronic permittivity is HSE06's, on the same structure.", "The indices and the reflectance, at normal incidence, hold well below the gap and above the vibrations, and the polarisability is by Clausius and Mossotti's relation. A single permittivity is a mean over directions, and the single index and the reflectance follow from the mean electronic permittivity. The principal indices are listed lowest first, and the birefringence is their spread.", "Tensors have x along a and y in the plane of a and b, and a Born tensor is that of the atom at its site's listed position, with a row for each direction of the field. An element's sites are numbered in the structure's order.", "The listed frequencies are harmonic, at Γ and transverse, with each degenerate set given once. Stability away from Γ wasn't calculated.", "The remaining notes are on the crystal's structure and ground state.", "Without a U, the gap in r²SCAN+rVV10 of a compound with moments on an open d shell can be several times too narrow.", "r²SCAN+rVV10 can choose the wrong magnetic order, or give one to a crystal that really has none."], "caution": "Some of these results are doubtful; see the notes after them.", "structure": {"origin_choice": 2, "cell": {"a": 5.937, "b": 13.489, "c": 24.203}, "sites": [["Rb", "16g", 0.125, 0.125, 0.3023], ["V", "8a", 0.125, 0.125, 0.125], ["V", "8b", 0.125, 0.125, 0.625], ["Se", "32h", 0.1211, 0.2756, 0.429]], "relaxed_in": "r²SCAN+rVV10", "starting_structure": "a calculated one from the Materials Project"}, "values": {"static_permittivity": 8.08, "electronic_permittivity": 5.42, "ionic_permittivity": 2.67, "refractive_index": 2.33, "principal_refractive_indices": [1.986, 2.045, 2.85], "birefringence": 0.864, "reflectance_below_the_gap": 0.159, "electronic_polarisability_Å3_per_formula_unit": 17.2, "static_permittivity_tensor": [[10.9, 0, 0], [0, 7.27, 0], [0, 0, 6.1]], "electronic_permittivity_tensor": [[8.12, 0, 0], [0, 4.18, 0], [0, 0, 3.94]], "born_charges_e": [{"site": "Rb", "mean": 1.3, "tensor": [[1.21, 0.02, 0], [-0.02, 1.41, 0], [0, 0, 1.28]]}, {"site": "V1", "mean": 1.63, "tensor": [[3.66, 0, 0], [0, 0.66, 0], [0, 0, 0.56]]}, {"site": "V2", "mean": 0.68, "tensor": [[-0.37, 0, 0], [0, 1.33, 0], [0, 0, 1.06]]}, {"site": "Se", "mean": -1.23, "tensor": [[-1.43, 0.94, -0.78], [0.02, -1.2, 0.6], [0.08, 0.49, -1.05]]}], "infrared_active_frequencies_cm-1": [42, 59, 60, 72, 72, 74, 86, 96, 98, 102, 143, 271, 280, 292, 332, 334, 338], "permittivity_that_each_adds": [0.02, 0.05, 0.04, 0.54, 0.9, 0.63, 0.03, 0.01, 0.0, 0.01, 0.01, 0.01, 0.01, 0.17, 0.04, 0.13, 0.05], "other_optical_frequencies_cm-1": [24, 26, 41, 57, 61, 64, 68, 69, 72, 74, 78, 87, 88, 94, 95, 102, 108, 146, 150, 150, 214, 217, 273, 280, 293, 337, 339, 340], "highest_polar_longitudinal_frequency_cm-1": 345}, "ground_state": {"method": "r²SCAN+rVV10", "program": "dft", "energy_above_hull_meV_per_atom": 64, "magnetic_order": "antiferromagnetic"}, "notes_on_the_results": {"notes": ["For one entry of the Born tensor of the site V2, r²SCAN+rVV10 gives −0.37 e and HSE06 gives 2.62 e. So large a difference is rare in our runs, and either calculation's Born charges may be far off, as may any figure that rests on them.", "Of the 2.67 that the ions add to the mean permittivity, 0.90 comes from the vibration at 72 cm⁻¹ (kinetic energy 71% Rb and 22% Se), 0.63 from that at 74 cm⁻¹ (65% Rb, 23% Se and 12% V) and 0.54 from that at 72 cm⁻¹ (68% Rb and 25% Se). The polar vibrations' mean frequency, weighted by what each adds and taken over inverse squares, is 79 cm⁻¹.", "The lowest optical vibration's kinetic energy is 55% Se, 28% Rb and 17% V, and the highest one's 68% V and 32% Se.", "Where the gap without exact exchange is narrow or closed, as it is here, HSE06's electronic permittivity can be far off.", "Whether it has a gap depends on its magnetic state, since it is a metal in at least one other that was tried.", "The structure's symmetry forbids piezoelectricity.", "For comparison, the crystal was relaxed again and calculated wholly in PBEsol, with a U of 2.4 eV on V, without dispersion forces. Its volume there is 1.5% larger, and its space group is C2/c. Its gap on the k-mesh is then 0.90 eV. That gives a mean electronic permittivity of 6.64 and a static one of 10.7, with the lowest vibration at 22 cm⁻¹. That relaxation, and any run in PBEsol with phonons or Berry phases, count in this record's times, but not in its values.", "The remaining notes are on the crystal's structure and ground state.", "In its magnetic order, a distortion strains the crystal by up to 0.3% and shifts atoms by up to 0.09 Å, which is averaged out in the structure that is given."]}, "run_times": {"this_property": ["r²SCAN+rVV10 finite-difference Γ-point phonons with their ground state (32 atoms, 48 k-points, spin-polarised): 2.1 h on 16 vCPUs (Intel Xeon).", "r²SCAN+rVV10 single point with Berry-phase polarisation, 49 runs (32 atoms, 60 k-points, spin-polarised): 1.8 to 10 min each on 16 vCPUs, summing to 4.7 h.", "HSE06 single point (32 atoms, 12 k-points, spin-polarised): 4.3 min on 16 vCPUs (Intel Xeon).", "HSE06 DFPT permittivity and Born charges with their ground state (32 atoms, 12 k-points, further k-points of its own for the field's response, spin-polarised): 1.7 h on 32 vCPUs (Intel Xeon).", "PBEsol+U single point, 4 runs (32 atoms, spin-polarised): from 12 s (12 k-points) to 39 s (48 k-points) on 16 vCPUs (AMD EPYC), summing to 1.7 min.", "PBEsol+U search for the lowest filling of the orbitals (32 atoms, 4 k-points, spin-polarised, light settings): 2.1 min on 16 vCPUs (AMD EPYC).", "PBEsol+U relaxation (32 atoms, 24 k-points, spin-polarised, 7 steps): 61 s on 16 vCPUs (AMD EPYC).", "PBEsol+U single point with band energies, 2 runs (32 atoms, 45 k-points, spin-polarised): 71 s (bands at 29 k-points) and 1.9 min (bands at 70 k-points) on 16 vCPUs (AMD EPYC).", "PBEsol+U DFPT Γ-point phonons, permittivity and Born charges with their ground state (32 atoms, 30 k-points, further k-points of its own for the field's response, spin-polarised): 91 min on 16 vCPUs (Intel Xeon).", "Together these used 191 vCPU-hours."]}}